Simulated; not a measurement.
{"formula": "Bi2TiO5", "space_group": "Cmc2_1", "property": "orbital make-up of the electronic states", "method": {"name": "r²SCAN, with Löwdin's projections of the states", "program": "our DFT code", "known_error": "In our tests on 61 crystals, our DFT code and VASP agreed within 0.05 eV on a centre and 1 point on a share nine times in ten, but another choice of orbitals often changes a share by 10 to 60% of itself, and typically moves a centre by 0.1 eV, or by 0.3 for an early metal's d and 0.7 for a metal's p."}, "notes": ["Our DFT code projects the states on free atoms' orbitals, made orthogonal by Löwdin's method, and our own script averages over energy, so counts and shares are approximate.", "A shell's centre is the mean energy of the middle 80% of its filled states, over all its element's atoms, and its marks are the means around their 10% and 90% points. Its count includes its share of the bonds, so a formally empty shell has one too.", "What a shell has below the lowest energy that is counted, as in the 2s bands of N, O and F, is left out, so its count can be short.", "Energies are from the valence-band top, and states are counted down to −12 eV, or −17 for Bi 6s. A shell may have gaps between its marks, so its centre is a mean and needn't be a level. Weight in a distant band can pull a mark far out, and the centre too.", "The shares of the highest filled and the lowest empty state are means over any states that are degenerate with them. Those within 0.3 eV can differ, since a flatter band nearby can outweigh that state.", "The rest of the states lies in shells that aren't named, such as most elements' outer s, or in no orbital, as between the atoms. Most metals' empty p shells aren't projected on, so their neighbours' counts and shares take in part of that weight.", "These states are calculated without spin–orbit coupling, which would split Bi 6p.", "The remaining notes are on the crystal's structure and ground state.", "With spin–orbit coupling a gap in r²SCAN is usually too narrow, so it needn't be nearer the real one than the gap without."], "caution": "The crystal's structure or ground state is in some doubt; see the notes after the results.", "values": {"filled_shells": {"Bi 6s": {"electrons_per_atom": 1.7, "centre_eV": -7.9, "lower_mark_eV": -9.7, "upper_mark_eV": -0.7}, "Bi 6p": {"electrons_per_atom": 1.3, "centre_eV": -3.32, "lower_mark_eV": -4.6, "upper_mark_eV": -1.0}, "Ti 3d": {"electrons_per_atom": 2.1, "centre_eV": -3.07, "lower_mark_eV": -4.1, "upper_mark_eV": -1.5}, "O 2p": {"electrons_per_atom": 4.9, "centre_eV": -2.36, "lower_mark_eV": -4.6, "upper_mark_eV": -0.7}}, "shares_within_0.3_eV_of_the_valence_band_top_percent": {"O 2p": 74, "Bi 6s": 15, "Bi 6p": 7, "Ti 3d": 2, "the rest": 2}, "shares_within_0.3_eV_of_the_conduction_band_bottom_percent": {"Ti 3d": 40, "Bi 6p": 37, "O 2p": 4, "Bi 6s": 1, "the rest": 18}, "shares_of_the_highest_filled_state_percent": {"O 2p": 78, "Bi 6s": 14, "Bi 6p": 5, "Ti 3d": 1, "the rest": 2}, "shares_of_the_lowest_empty_state_percent": {"Bi 6p": 47, "Ti 3d": 29, "O 2p": 1, "Bi 6s": 1, "the rest": 23}}, "structure": {"cell": {"a": 15.947, "b": 5.596, "c": 5.563}, "sites": [["Bi", "8b", 0.1693, 0.2062, 0], ["Ti", "4a", 0, 0.3085, 0.4529], ["O", "4a", 0, 0.421, 0.7652], ["O", "8b", 0.094, 0.1464, 0.3861], ["O", "8b", 0.2456, 0.03, 0.7121]], "relaxed_in": "r²SCAN", "starting_structure": "a calculated one from the Materials Project"}, "ground_state": {"method": "r²SCAN", "program": "our DFT code", "energy_above_hull_meV_per_atom": 13, "magnetic_order": "none"}, "notes_on_the_results": {"notes": ["The remaining notes are on the crystal's structure and ground state.", "Only estimates put some other structures of this formula higher, so one may still be lower. They rest partly on a stored DFT result in our DFT code's r²SCAN+rVV10, shifted by a fit to the scale of our DFT code's r²SCAN, and partly on a structure that a learned potential relaxed, and DFT didn't.", "Without spin–orbit coupling, a wide gap in r²SCAN of an oxide of Bi is typically within about 10% of the measured edge of absorption."]}, "run_times": {"this_property": ["Our DFT code, r²SCAN single point with density of states (16 atoms, 5×5×5 k-mesh, 1,210-point k-mesh for the density of states): 37 s on 16 vCPUs (AMD EPYC)."]}}